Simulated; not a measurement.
{"formula": "CaRhO3", "space_group": "Pnma", "property": "band gap", "method": {"name": "HSE06, without phonons or spin–orbit coupling", "program": "dft", "known_error": "In our one test on a magnet of a 4d or 5d metal HSE06's gap was about 2 eV wider than the measured one, and in 44 magnetic insulators of 3d metals it missed by 0.7 eV on average."}, "notes": ["The least direct gap is taken within one spin.", "HSE06's band edges were sought on its k-mesh, at points where the ground state's bands lie at or near their edges, and where its own levels pointed to a narrower gap. So a place that symmetry doesn't fix is usually taken from those bands, and is only rough.", "An atomic sphere holds only a third to three quarters of a 4d or 5d ion's spin.", "Coordinates of k are in the reciprocal axes of the conventional cell.", "The remaining notes are on the crystal's structure and ground state.", "A real form can lie above another if it is made at high pressure or temperature. DFT can also misrank two forms, as r²SCAN puts rutile above anatase, and hcp Co above bcc.", "Without a U, r²SCAN can turn an insulating oxide or halide with moments into a metal.", "r²SCAN can give a metal moments that are too large, or that the real one lacks, and can choose the wrong order."], "caution": "Some of these results are doubtful; see the notes after them.", "values": {"band_gap_eV": 0.48, "gap_type": "indirect", "valence_top_at": "near k = (0, 0.33, 0.22)", "conduction_bottom_at": "near k = (0.34, 0, 0)", "least_direct_gap_eV": 0.59, "least_direct_gap_at": "near k = (0.38, 0.08, 0.01)", "sizes_of_the_largest_moments_within_atomic_spheres_μB": {"Rh": 0.54, "O": 0.12}}, "structure": {"cell": {"a": 5.58, "b": 7.618, "c": 5.296}, "sites": [["Ca", "4c", 0.0648, 0.25, 0.4816], ["Rh", "4a", 0, 0, 0], ["O", "4c", 0.465, 0.25, 0.6035], ["O", "8d", 0.1973, 0.5518, 0.6918]], "relaxed_in": "r²SCAN", "starting_structure": "a calculated one from the Materials Project"}, "ground_state": {"method": "r²SCAN", "program": "dft", "energy_above_hull_meV_per_atom": 25, "band_gap_eV": 0.0, "magnetic_order": "ferromagnetic"}, "notes_on_the_results": {"notes": ["Both edges belong to the minority spin.", "HSE06 can hold up moments and open a false gap in a compound of a 4d or 5d metal that is really a metal, as many ruthenates and molybdates are.", "The remaining notes are on the crystal's structure and ground state.", "The crystal lies 25 meV per atom above another structure of this formula, one from the Materials Project in space group Cmcm.", "The ground state leaves out spin–orbit coupling, which is strong on Rh, and can change or remove the moments, and with them the order and any gap."]}, "run_times": {"this_property": ["HSE06 single point with band energies, 3 runs (20 atoms, 64 k-points, spin-polarised): from 2.5 min (bands at 17 k-points) to 4.2 min (bands at 11 k-points) on 16 vCPUs (AMD EPYC), summing to 9.6 min.", "PBEsol+U single point, 6 runs (20 atoms, 18 k-points, spin-polarised): 8 to 12 s each on 4 vCPUs (AMD EPYC), summing to 60 s.", "PBEsol+U search for the lowest filling of the orbitals (20 atoms, 18 k-points, spin-polarised, light settings): 1.9 min on 4 vCPUs (AMD EPYC).", "HSE06 single point with band energies (20 atoms, 64 k-points, bands at 11 k-points, spin-polarised): 9.1 min on 16 vCPUs (AMD EPYC).", "Together these used 5.2 vCPU-hours."]}}